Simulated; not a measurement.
{"formula": "Ho2O2Se", "space_group": "P-3m1", "property": "infrared spectrum", "method": {"name": "r²SCAN, from the harmonic vibrations at Γ and the Born charges", "program": "our DFT code", "known_error": "In our tests of r²SCAN on 200 measured infrared and Raman lines of 41 crystals, half of the frequencies were within 1.6% and nine in ten within 7%, soft ones worst, but no intensity was compared with a measurement; none of those tests used our PAW files with 4f in the core."}, "notes": ["By symmetry, the optical modes are 2A1g + 2Eg, seen in Raman spectra alone; and 2A2u + 2Eu, seen in infrared spectra alone.", "Only a few kinds of bond are examined in naming a mode's motion, so it may also stretch others.", "The lines are at their harmonic, transverse frequencies. Stability away from Γ wasn't calculated. Intensities are areas, averaged over directions and for a mole of the formula as it's written. A relative one has the largest as 100, and is null where symmetry forbids the line. Brackets give the direction of the field that is absorbed. Only the main shares of the kinetic energy are given.", "The remaining notes are on the crystal's structure and ground state.", "Ho is calculated as trivalent, with its 4f electrons held in the core, so their moment and levels are left out. Its PAW file is pslibrary's, regenerated with an added f projector that was set by agreement with VASP.", "The gap in r²SCAN is usually too narrow, but the 4f levels that are left out, above all Pr's and Tb's, can really lie inside a wide gap, and make the real one narrower still."], "structure": {"cell": {"a": 3.8, "c": 6.754}, "sites": [["Ho", "2d", "1/3", "2/3", 0.2915], ["O", "2d", "1/3", "2/3", 0.6253], ["Se", "1a", 0, 0, 0]], "relaxed_in": "r²SCAN", "starting_structure": "a measured one from the Crystallography Open Database"}, "values": {"infrared_active_lines": 4, "strongest_line_cm-1": 361, "its_intensity_km_per_mol": 1895, "total_intensity_km_per_mol": 3406, "highest_polar_longitudinal_frequency_cm-1": 564, "lines": [{"frequency_cm-1": 106, "symmetry": "Eg", "relative_intensity": null, "raman_active": true, "kinetic_energy": "Ho 98%"}, {"frequency_cm-1": 136, "symmetry": "Eu (⊥ c)", "relative_intensity": 11, "raman_active": false, "kinetic_energy": "Se 82%, Ho 18%"}, {"frequency_cm-1": 177, "symmetry": "A2u (∥ c)", "relative_intensity": 15, "raman_active": false, "kinetic_energy": "Se 77%, Ho 22%"}, {"frequency_cm-1": 194, "symmetry": "A1g", "relative_intensity": null, "raman_active": true, "kinetic_energy": "Ho 99%"}, {"frequency_cm-1": 361, "symmetry": "Eu (⊥ c)", "relative_intensity": 100, "raman_active": false, "kinetic_energy": "O 92%", "motion": "stretches Ho–O"}, {"frequency_cm-1": 429, "symmetry": "A2u (∥ c)", "relative_intensity": 53, "raman_active": false, "kinetic_energy": "O 92%", "motion": "stretches Ho–O"}, {"frequency_cm-1": 435, "symmetry": "Eg", "relative_intensity": null, "raman_active": true, "kinetic_energy": "O 98%", "motion": "stretches Ho–O"}, {"frequency_cm-1": 477, "symmetry": "A1g", "relative_intensity": null, "raman_active": true, "kinetic_energy": "O 99%", "motion": "stretches Ho–O"}]}, "ground_state": {"method": "r²SCAN", "program": "our DFT code", "energy_above_hull_meV_per_atom": 0, "magnetic_order_without_4f_moments": "none"}, "notes_on_the_results": {"notes": ["The Born charges, as means over directions and each element's atoms, are 3.80 for Ho, −2.73 for O and −2.14 for Se.", "The remaining notes are on the crystal's structure and ground state.", "An estimate puts this formula's other structure higher. It rests on a stored DFT result in VASP's r²SCAN+rVV10, shifted by a fit to the scale of our DFT code's r²SCAN. Only the shift depends on a structure that a learned potential relaxed."]}, "run_times": {"this_property": ["Our DFT code, r²SCAN DFPT Γ-point phonons, permittivity and Born charges with their ground state (5 atoms, 196 k-points, 256-point k-mesh for the field's response in a reduced basis, 864-point k-mesh for the sum of the electric susceptibility): 2.6 min on 4 vCPUs (AMD EPYC)."]}}